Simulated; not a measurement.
{"formula": "Ba6Sn2F", "space_group": "P2_1/c", "property": "band gap", "method": {"name": "HSE06, without phonons or spin–orbit coupling", "program": "dft", "known_error": "In our tests HSE06 left no gap in two magnets that are measured to have one of about 1 eV or more."}, "notes": ["The calculation keeps the crystal's symmetry, so it could miss a gap that needs orbitals or charges to order, or atoms to pair.", "The remaining notes are on the crystal's structure and ground state.", "r²SCAN can give a metal moments that are too large, or that the real one lacks, and can choose the wrong order."], "caution": "The crystal's structure or ground state is in some doubt; see the notes after the results.", "structure": {"cell": {"a": 7.681, "b": 9.62, "c": 12.899, "beta": 124.79}, "sites": [["Ba", "4e", 0.1351, 0.0316, 0.2447], ["Ba", "4e", 0.2085, 0.6813, 0.0611], ["Ba", "4e", 0.394, 0.1616, 0.0574], ["Sn", "4e", 0.3052, 0.1202, 0.7461], ["F", "2a", 0, 0, 0]], "relaxed_in": "r²SCAN", "starting_structure": "a calculated one from the Alexandria database"}, "values": {"band_gap_eV": 0.0}, "ground_state": {"method": "r²SCAN", "program": "dft", "energy_above_hull_meV_per_atom": 94, "band_gap_eV": 0.0, "band_gap_with_spin_orbit_eV": 0.0, "magnetic_order": "ferromagnetic", "kind_of_order_is_decided_in_this_method": false}, "notes_on_the_results": {"notes": ["The valence and conduction bands overlap, by at least 0.69 eV.", "Neither spin has a gap at the Fermi level in HSE06.", "The remaining notes are on the crystal's structure and ground state.", "The magnetic order is undecided, since the lowest states are too close to rank with confidence."]}, "run_times": {"this_property": ["HSE06 single point with band energies (18 atoms, 12 k-points, bands at 9 k-points, spin-polarised): 1.9 min on 32 vCPUs (Intel Xeon)."]}}